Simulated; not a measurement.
{"formula": "SrF", "space_group": "P4/nmm", "property": "band gap", "method": {"name": "HSE06, without phonons or spin–orbit coupling", "program": "dft", "known_error": "In our tests HSE06 closed several narrow gaps, of up to 0.3 eV, and an optical one of 0.75 eV. A zero can also be false where the real crystal has a lower symmetry."}, "notes": ["The calculation keeps the crystal's symmetry, so it could miss a gap that needs orbitals or charges to order, or atoms to pair."], "values": {"band_gap_eV": 0.0}, "structure": {"origin_choice": 2, "cell": {"a": 4.16, "c": 6.161}, "sites": [["Sr", "2c", 0.25, 0.25, 0.2208], ["F", "2a", 0.75, 0.25, 0]], "relaxed_in": "r²SCAN+rVV10", "starting_structure": "a calculated one from the Alexandria database"}, "ground_state": {"method": "r²SCAN+rVV10", "program": "dft", "energy_above_hull_meV_per_atom": 41, "band_gap_eV": 0.0, "magnetic_order": "none"}, "run_times": {"this_property": ["HSE06 single point with band energies (4 atoms, 245 k-points, bands at 7 k-points): 12 s on 16 vCPUs (AMD EPYC)."]}}